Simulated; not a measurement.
{"property": "core-level binding energies and their shifts (XPS)", "surface": "β-Si₃N₄(0001) with 6.0 NH₂ and 6.0 NH per nm²", "species": "What this step leaves on the surface.", "step": "First ligand exchange, on β-Si₃N₄(0001) with 6.0 NH₂ and 6.0 NH per nm²: HfCl₄ binds at N–H and loses Cl as HCl", "equation": "N–H* + HfCl₄ → N–HfCl₃* + HCl", "notation": "A star marks what is bound to the surface.", "molecules": ["HfCl₄, hafnium tetrachloride", "HCl, hydrogen chloride"], "structure_from": "r²SCAN+rVV10 in our DFT code relaxed it, after a search with a learned potential. In that functional the step's energy is -0.71 eV, where a negative one is downhill. That doesn't show that the step occurs, and the product may have lower forms.", "series": ["Core levels after a step on several surfaces: HfCl₄ binds at X–H and loses Cl as HCl, changing the surface", "Core levels after a step on β-Si₃N₄(0001) with 6.0 NH₂ and 6.0 NH per nm²: MCl₄ binds at N–H and loses Cl as HCl, changing the central atom M", "Core levels after a step on β-Si₃N₄(0001) with 6.0 NH₂ and 6.0 NH per nm²: HfL₄ binds at N–H and loses L as HL, changing the ligand L", "Core levels after a step on β-Si₃N₄(0001) with 6.0 NH₂ and 6.0 NH per nm²: HfCl₄ loses one Cl after another, the first as it arrives from the gas, changing the number of ligands already lost"], "slab": "The slab was cut from the bulk crystal, with five atomic planes. Its lowest layers are held at the bulk's places, and their cut bonds are capped with H. Its top was annealed with the learned potential PET-MAD-S 1.6, and r²SCAN+rVV10 then chose among several forms. Here its cell has 45 Si, 69 N, 44 H, Hf and 3 Cl in all, on 1.50 nm², which makes 0.67 of the added species per nm². The crystal's own narrow channels run straight through the slab, to its held back.", "definition": "A binding energy is the energy that takes one electron out of that atom's core shell, with the other electrons relaxed and the nuclei held, as in the main line of an X-ray photoelectron spectrum (XPS). It counts from the clean face's vacuum level, with the substrate's own lines held where they are on the clean face, as spectra are aligned in practice. A measured spectrum counts from the sample's Fermi level, and so lies several eV lower, so it's the distances between the lines here, the substrate's included, that compare with one. A shift is this line less the other, so that a positive one is a higher binding energy. Its initial-state part is the change in the depth of the shell's Kohn–Sham level without a hole, and its final-state part is the rest, which is negative where the hole is better screened. Satellites, multiplets and vibrations are left out.", "method": "Plane-wave PAW DFT in VASP 6.6.1, in r²SCAN, HSE06 and PBEsol, all on that one structure, with a cutoff of 450 eV, real-space projectors, Gaussian smearing of 0.05 eV, the Γ point, and the Coulomb kernel cut off across the vacuum. The PAW files are Si_GW, N_GW, H, Hf_sv_GW and Cl_GW. Each energy is the difference of two self-consistent total energies, with and without the hole (ΔSCF). The hole is spherical and has no spin, and the rest of the core is frozen. The runs have no spin. The electron leaves the slab. Our own classical correction turns the thin slab, with a hole in every cell, into a thick solid with one hole. It treats the hole as a charge in a layered dielectric (after Komsa and Pasquarello, Phys. Rev. Lett. 110, 095505, 2013), whose permittivity is the slab's own answer to a field in r²SCAN. With a hole the bands' fillings are held, with few or no empty bands, so VASP's warnings of too few bands and of their order are expected. The energy is minimised until a step gains under 3 meV, or for at most 16 steps (twice, if those still gain over 30), in PBEsol from the ground state's orbitals, and then in each other functional from the last one's. That aims at the state which grows out of the ground state, though where the hole pulls an empty level down, electrons can drift into it. Charges are Bader's, from critic2, and count the hole's own. They're only a rough guide to a shift, since a hole makes its atom's basin swell, and the border between two atoms of one element moves easily. So a species' gain of Bader electrons overstates what the hole draws from the slab, most of all where its atom is bonded to the surface. A bond here is a distance within about 0.4 Å of the sum of two covalent radii.", "scale": "The calculation gives only differences, so each functional is made to match one measured line of each element, which no shift depends on: Hf 4f7/2 at 14.2 eV from the Fermi level in hafnium (as given by the X-Ray Data Booklet), with HSE06 made to match r²SCAN on HfCl4 gas instead; Cl 2p3/2 at 207.39 eV in HCl gas (as given by Beach, 1985); N 1s at 405.52 eV in NH3 gas (as given by Jana and Herbert, 2023); Si 2p3/2 at 107.1 eV in SiH4 gas (our estimate from the 107.3 eV that Ozaki et al., 2016 give for Si 2p, which we take for the doublet's centre). ", "known_errors": "Our lab check was on OH, water and small molecules on oxides, half of them on TiO₂. r²SCAN missed 14 measured shifts between two lines of one element in one sample by 0.30 eV on average, or 11% of their mean size (HSE06 by 0.31 eV and PBEsol by 0.29 eV), and by 1.1 at most, and had the right sign in 14 of the 14 of 0.2 eV or more. It missed 4 distances between lines of unlike elements by 0.34 eV on average, or 0.16% (HSE06 by 0.26 eV and PBEsol by 0.53 eV), and by 0.5 at most. That met our own marks. It had no case like this one, with such a species on this sort of substrate, so these values' errors may be larger. A transition metal's own line in a compound is less sure: r²SCAN missed 6 measured shifts of Ti, Cr, Fe and Co between gases by 0.45 eV on average, or 18% (HSE06 by 0.30 eV). The scale of Hf is set in a metallic crystal, and carries over to other materials less well. On such scales r²SCAN's binding energies of gases were off from measurements by -0.1 to +0.1 eV for Sn, -1.2 to -0.3 eV for Ti, -1.1 to -0.3 eV for Cr, +0.3 to +0.4 eV for Fe and +0.2 to +0.9 eV for Co (at most 0.3%), and no other element was tested. A distance between such a line and another element's has that error too, and shifts between like compounds should be surer. On the molecules by which we chose the PAW files, r²SCAN's shifts differed on average from those of all-electron PySCF, whose whole core relaxes, by 0.04 eV for Hf (2%; 3 molecules; 0.25 eV in the final-state part alone), 0.09 eV for Cl (3%; 7 molecules; 0.03 eV in the final-state part alone), 0.04 eV for N (1%; 8 molecules; 0.02 eV in the final-state part alone) and 0.18 eV for Si (7%; 6 molecules; 0.11 eV in the final-state part alone). In tests on a few insulators and semiconductors, a line moved by 0.03 eV on average and 0.16 at most with the holes twice as far apart, at the same coverage (21 holes, in PBEsol); by 0.03 eV on average and 0.10 at most with a thicker slab (9 holes, in PBEsol); by 0.01 eV on average and 0.08 at most with a finer k-mesh (15 holes, in PBEsol); by 0.03 eV on average and 0.13 at most with a cutoff of 600 eV and exact projectors (9 holes, in r²SCAN). Between our thin slabs of one compound, the distance of the substrate's own lines from each other varies by up to about 0.4 eV (0.7 in SrTiO₃). No shift of a surface species from a free molecule was checked against measurements, and such a one also has the error of the face's vacuum level. The lines are for this coverage, and include the field of the species in the other cells. In three PBEsol tests outside metals, a quarter of the coverage moved a line by 0.14 to 0.37 eV, or 14 to 27% of the species' change to the vacuum level. A line also depends on its structure: bonds 0.02 Å shorter moved one molecule's Hf 4f by 0.22 eV.", "substrate": {"about": "Its own lines are of a hole on one atom near the clean slab's middle, which is only 4 Å under its outermost atoms, moved by their initial-state shifts to the mean of that element's atoms there.", "binding_energy_eV": {"Si 2p3/2": {"r²SCAN": 104.67, "HSE06": 104.68, "PBEsol": 104.55}, "N 1s": {"r²SCAN": 400.42, "HSE06": 400.44, "PBEsol": 400.55}}, "standard_deviation_of_those_atoms'_levels_in_r²SCAN_eV": {"Si": 0.05, "N": 0.1}, "electronic_permittivity_in_the_slab's_middle_in_r²SCAN": 4.1, "change_of_the_vacuum_level_from_the_clean_face's_in_r²SCAN_eV": 1.67}, "lines": [{"line": "Hf 4f7/2", "atom": "Hf1", "which_is": "Hf in Cl3Hf, bonded to 3 Cl, and to 4 N of the surface", "atoms_like_it_with_itself": 1, "bond_lengths_ang": {"Cl": [2.44, 2.5, 2.52], "surface N": [2.1, 2.41, 2.42, 2.51]}, "height_over_the_clean_face's_outermost_heavy_atom_ang": 0.6, "doubt": "Its energy was slow to settle, probably as electrons drifted into a level that the hole pulls down. So every functional's value may include some or all of that transfer, and a measured line may be split, or lie higher. ", "binding_energy_eV": {"r²SCAN": 20.38, "HSE06": 20.37, "PBEsol": 19.96}, "shifts": [{"from": "free HfCl4's Hf bonded to 4 Cl", "eV": {"r²SCAN": -3.89, "HSE06": -3.9, "PBEsol": -3.93}, "initial-state_part_in_r²SCAN_eV": -2.48, "final-state_part_in_r²SCAN_eV": -1.41}], "in_r²SCAN": {"bader_charge_without_and_with_the_hole_e": [2.46, 2.44], "species'_gain_of_bader_electrons_with_the_hole": 0.57, "correction_for_the_hole's_images_already_included_eV": 2.18}}, {"line": "Cl 2p3/2", "atom": "Cl2", "which_is": "Cl in Cl3Hf, bonded to Hf", "atoms_like_it_with_itself": 2, "bond_lengths_ang": {"Hf": [2.52]}, "hydrogen_bonds": ["accepted from N, 2.30 Å from the H"], "height_over_the_clean_face's_outermost_heavy_atom_ang": 2.3, "binding_energy_eV": {"r²SCAN": 201.58, "HSE06": 201.57, "PBEsol": 201.66}, "shifts": [{"from": "free HfCl4's Cl bonded to Hf", "eV": {"r²SCAN": -4.55, "HSE06": -4.58, "PBEsol": -4.48}, "initial-state_part_in_r²SCAN_eV": -3.47, "final-state_part_in_r²SCAN_eV": -1.08}], "in_r²SCAN": {"bader_charge_without_and_with_the_hole_e": [-0.71, 0.04], "species'_gain_of_bader_electrons_with_the_hole": 0.23, "range_of_the_like_atoms'_initial-state_shifts_from_this_one_eV": [0.0, 0.21], "correction_for_the_hole's_images_already_included_eV": 2.35}}, {"line": "Cl 2p3/2", "atom": "Cl3", "which_is": "Cl in Cl3Hf, bonded to Hf", "atoms_like_it_with_itself": 1, "bond_lengths_ang": {"Hf": [2.44]}, "height_over_the_clean_face's_outermost_heavy_atom_ang": 1.6, "binding_energy_eV": {"r²SCAN": 202.13, "HSE06": 202.11, "PBEsol": 202.17}, "shifts": [{"from": "free HfCl4's Cl bonded to Hf", "eV": {"r²SCAN": -4.0, "HSE06": -4.04, "PBEsol": -3.97}, "initial-state_part_in_r²SCAN_eV": -2.87, "final-state_part_in_r²SCAN_eV": -1.13}], "in_r²SCAN": {"bader_charge_without_and_with_the_hole_e": [-0.69, 0.05], "species'_gain_of_bader_electrons_with_the_hole": 0.23, "correction_for_the_hole's_images_already_included_eV": 2.27}}, {"line": "N 1s", "atom": "N4", "which_is": "surface N bonded to 2 H and Si, and to Hf of the species", "atoms_like_it_with_itself": 3, "bond_lengths_ang": {"H": [1.01, 1.01], "Si": [1.74], "species Hf": [2.42]}, "hydrogen_bonds": ["donated to N, 2.26 Å from the H"], "height_over_the_clean_face's_outermost_heavy_atom_ang": 0.0, "binding_energy_eV": {"r²SCAN": 402.24, "HSE06": 402.27, "PBEsol": 402.23}, "shifts": [{"from": "the substrate's own line", "eV": {"r²SCAN": 1.82, "HSE06": 1.83, "PBEsol": 1.68}, "initial-state_part_in_r²SCAN_eV": 1.16, "final-state_part_in_r²SCAN_eV": 0.66}], "in_r²SCAN": {"bader_charge_without_and_with_the_hole_e": [-1.65, -1.48], "range_of_the_like_atoms'_initial-state_shifts_from_this_one_eV": [-0.13, 0.15], "correction_for_the_hole's_images_already_included_eV": 2.11}}, {"line": "N 1s", "atom": "N5", "which_is": "surface N bonded to 2 Si, and to Hf of the species", "atoms_like_it_with_itself": 1, "bond_lengths_ang": {"Si": [1.7, 1.71], "species Hf": [2.1]}, "height_over_the_clean_face's_outermost_heavy_atom_ang": -1.4, "binding_energy_eV": {"r²SCAN": 399.9, "HSE06": 399.93, "PBEsol": 400.08}, "shifts": [{"from": "the substrate's own line", "eV": {"r²SCAN": -0.52, "HSE06": -0.5, "PBEsol": -0.47}, "initial-state_part_in_r²SCAN_eV": -0.34, "final-state_part_in_r²SCAN_eV": -0.18}], "in_r²SCAN": {"bader_charge_without_and_with_the_hole_e": [-2.12, -1.62], "correction_for_the_hole's_images_already_included_eV": 2.02}}], "agreement_of_the_functionals": {"shifts_whose_sign_they_agree_on": 5, "shifts_whose_sign_they_disagree_on": 0, "their_mean_span": "0.08 eV, or 3% of the shifts' mean size"}, "clean_face's_top_atoms'_binding_energies_in_r²SCAN_eV": ["N bonded to 2 H and Si, 0.0 Å deep: 402.16", "N bonded to H and 2 Si, 1.5 Å deep: 400.95", "N bonded to 3 Si, 1.2 Å deep: 400.59", "N bonded to 3 Si, 2.9 Å deep: 400.64"], "structure": {"about": "In Å, with z along the outward normal. The atoms with lines are numbered, and the rest of the species and the slab's nearest atoms follow.", "cell_ang": [[13.158, 0.0, 0.0], [-6.579, 11.395, 0.0], [0.0, 0.0, 21.0]], "atoms": ["Hf1 0.00 0.00 0.00", "Cl2 1.62 0.95 1.69", "Cl3 -1.90 1.16 1.00", "N4 2.11 -1.03 -0.60", "N5 0.20 -0.14 -2.09", "Cl 0.09 -2.00 1.51", "H 2.80 -0.71 0.07", "H 1.99 -2.04 -0.54", "Si 1.89 -0.29 -2.16", "Si -0.80 -0.09 -3.47", "H -1.59 -2.14 0.08", "H 0.99 2.58 0.20", "N -1.85 -1.42 -0.61", "N 0.48 2.38 -0.65", "H -2.64 -0.94 -0.18", "N 2.56 1.27 -1.98", "N 2.35 -1.14 -3.57", "H 4.78 -0.66 -1.35", "N -1.85 1.29 -3.42", "N -1.84 -1.48 -3.52", "N 0.13 -0.11 -4.96", "H -0.35 2.97 -0.66", "H -0.04 -4.22 -0.36", "H -3.58 0.53 -1.31", "H 3.27 -3.62 -1.44", "N 2.51 -3.56 -2.13", "Si 1.48 2.60 -2.08", "H -3.90 3.26 0.16", "H -4.63 1.85 -0.31", "H 4.08 2.13 0.20"]}, "run_times": ["the ground state of a slab in VASP, in PBEsol and then r²SCAN and then HSE06, with its answer to a field (162 atoms): 2,214 s on 16 vCPUs (AMD EPYC).", "a core hole of a slab in VASP, in PBEsol and then r²SCAN and then HSE06, 5 runs (162 atoms): 1,007 to 1,392 s each on 16 vCPUs (AMD EPYC, Intel Xeon)."]}